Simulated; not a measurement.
{"material": "W on F-terminated diamond(001)", "family": "contacts to diamond", "design": {"semiconductor": "diamond", "face": "(001)", "contact": "W", "termination": "F"}, "name": "W on F-terminated diamond(001)", "semiconductor": "diamond", "semiconductor_face": "(001)", "contact": "W", "contact_structure": "bcc", "contact_space_group": "Im-3m", "spin": "none, so any magnetic order is left out", "terminating_element": "F", "segregated_element": null, "method": "Periodic cells of alternating semiconductor and contact, each with two interfaces and its own orientation of the contact, which takes the strain. The learned potential PET-MAD chose each cell's endings and arrangement. Our DFT code then relaxed all but the semiconductor's middle in r²SCAN (PAW, 480 eV). A barrier joins r²SCAN's Fermi level to the bulk's HSE06 band edges through the electrostatic potential in that middle, with spin–orbit coupling in the valence edge. It and the interface energy are means of the cell's two interfaces. The interface energy is against the bulk semiconductor and the strained contact, whose strain energy is the learned potential's, at the chemical potentials given, which are in the middle of any range that is left free, and against the pure element for any added atoms. That with no reservoir has each cell at the potentials that favour it least, of those that the two crystals allow. A relaxation has settled once its forces are under 0.12 eV/Å and the next step promises under 0.03 eV, or once they are under 0.35 eV/Å and two steps have gained under 0.03 eV.", "check_against_measurements": {"summary": "This method failed its comparison with measurements on such contacts. Against published hole barriers of 38 contacts on bare or terminated diamond, it was 0.62 eV off (root mean square), and 0.31 eV too high on average. The difference between two contacts or terminations was 0.66 eV off, which ties with the 0.67 eV of predicting none. Compounds and interface energies are unchecked. That comparison came before terminated faces were made to keep their order, and a rerun of most of those cases was no better. The calculated gap is 5.30 eV, against a measured 5.47 (as quoted by Baumann and Nemanich, Journal of Applied Physics 83, 2072, 1998). So these values are this method's, and aren't known to be a real contact's.", "properties": {}}, "notes": ["with one cell, the barrier is that of the arrangement found, and another search could give a different one", "every interface is clean and at 0 K; the search lets the outer 3 to 4 Å of each crystal mix, which for a reactive metal can take up most or all of the contact, as that may be only 11 Å thick", "the search is short and can miss the lowest arrangement, and the barriers have no image lowering or band bending", "the k-mesh is shifted to leave out the zone's centre, so states at a band's very edge aren't sampled; a negative barrier means that the Fermi level lies in the band, and its size is rough", "VASP supplied the band edges' small steps from the k-mesh to the true extrema, and the spin–orbit shift", "each face has one terminating atom for each of its outer atoms, and the search favoured arrangements that keep that layer on it under the contact"], "electron_barrier_eV": 0.97, "hole_barrier_eV": 4.33, "hse06_band_gap_eV": 5.3, "interface_energy_J_per_m2": 0.08, "interface_energy_with_no_reservoir_J_per_m2": 0.08, "values_are": "means over the cells", "cells_without_a_result": 0, "barrier_standard_error_eV": 0.23, "barrier_standard_error_is": "from the 0.23 eV by which such a contact's cells usually scatter", "chemical_potentials_against_the_elements_eV": {"C": 0.0, "W": 0.0}, "cells": [{"contact_face": "(100)", "contact_strains_percent": [0.5, 0.5], "area_angstrom2": 50.7, "formula": "C176F16W40", "electron_barrier_eV": 0.97, "hole_barrier_eV": 4.33, "interface_energy_J_per_m2": 0.08, "k_mesh": [4, 4, 1], "largest_force_eV_per_angstrom": 0.217, "relaxation_settled": true, "thickest_mixed_layer_angstrom": 0.0, "contact_atoms": 40, "contact_atoms_over_3.6_angstrom_from_the_semiconductors": 40, "structure_from_the_learned_potential": {"lattice_angstrom": [[5.035, 5.035, 0.0], [-5.035, 5.035, 0.0], [1.975, -1.619, 36.609]], "species": ["W", "W", "W", "W", "W", "W", "W", "W", "W", "W", "W", "W", "W", "W", "W", "F", "F", "F", "F", "F", "F", "F", "F", "C", "C", "C", "C", "C", "C", "C", "C", "C", "C", "C", "C", "C", "C", "C", "C", "C", "C", "C", "C", "C", "C", "C", "C", "C", "C", "C", "C", "C", "C", "C", "C", "C", "C", "C", "C", "C", "C", "C", "C", "C", "C", "C", "C", "C", "C", "C", "C", "C", "C", "C", "C", "C", "C", "C", "C", "C", "C", "C", "C", "C", "C", "C", "C", "C", "C", "C", "C", "C", "C", "C", "C", "C", "C", "C", "C", "C", "C", "C", "C", "C", "C", "C", "C", "C", "C", "C", "C", "C", "C", "C", "C", "C", "C", "C", "C", "C", "C", "C", "C", "C", "C", "C", "C", "C", "C", "C", "C", "C", "C", "C", "C", "C", "C", "C", "C", "C", "C", "C", "C", "C", "C", "C", "C", "C", "C", "C", "C", "C", "C", "C", "C", "C", "C", "C", "C", "C", "C", "C", "C", "C", "C", "C", "C", "C", "C", "C", "C", "C", "C", "C", "C", "C", "C", "C", "C", "C", "C", "C", "C", "C", "C", "C", "C", "C", "C", "C", "C", "C", "C", "C", "C", "C", "C", "C", "C", "F", "F", "F", "F", "F", "F", "F", "F", "W", "W", "W", "W", "W", "W", "W", "W", "W", "W", "W", "W", "W", "W", "W", "W", "W", "W", "W", "W", "W", "W", "W", "W", "W"], "cartesian_positions_angstrom": [[2.066, 4.893, -15.531], [-1.966, 2.878, -15.529], [-0.958, 5.901, -15.529], [1.057, 1.871, -15.527], [0.05, 8.922, -15.523], [0.05, 3.887, -13.872], [1.06, 6.915, -13.866], [-0.956, 0.857, -13.859], [-1.969, 7.917, -13.856], [-2.969, 4.893, -13.852], [2.015, 4.911, -12.496], [-1.907, 2.882, -12.491], [-0.957, 5.936, -12.487], [1.044, 1.844, -12.481], [0.047, 8.907, -12.476], [-1.278, 6.295, -10.105], [1.251, 8.817, -10.114], [1.29, 3.76, -10.096], [-1.284, 3.785, -10.102], [3.787, 3.78, -10.108], [1.267, 6.301, -10.096], [-3.752, 6.292, -10.104], [3.773, 6.297, -10.101], [0.808, 3.776, -8.796], [-0.793, 6.291, -8.793], [-0.804, 3.774, -8.797], [0.813, 6.292, -8.799], [-0.798, 8.81, -8.799], [-0.81, 1.261, -8.8], [0.802, 8.814, -8.8], [0.798, 1.263, -8.791], [-3.854, 5.037, -8.026], [1.187, 5.035, -8.021], [-1.185, 5.033, -8.021], [-1.181, 7.552, -8.023], [1.186, 7.554, -8.024], [1.183, 2.52, -8.018], [3.855, 5.034, -8.021], [-1.184, 2.518, -8.017], [-2.519, 5.034, -7.206], [2.522, 5.032, -7.203], [2.521, 2.517, -7.207], [-2.517, 2.516, -7.203], [0.002, 7.554, -7.031], [0.0, 5.035, -7.03], [5.036, 5.037, -7.032], [-0.003, 2.517, -7.03], [-2.516, 6.295, -6.278], [-2.519, 3.774, -6.275], [2.521, 3.775, -6.278], [2.52, 6.292, -6.276], [-0.0, 6.295, -6.177], [-0.001, 3.775, -6.176], [0.0, 8.813, -6.176], [-0.001, 1.259, -6.178], [-3.764, 3.776, -5.334], [3.765, 6.296, -5.335], [-1.271, 3.777, -5.334], [1.272, 6.294, -5.336], [1.275, 3.776, -5.338], [-1.271, 6.294, -5.336], [3.763, 3.776, -5.338], [-3.763, 6.294, -5.337], [1.272, 7.553, -4.447], [1.272, 2.519, -4.449], [-3.762, 5.035, -4.447], [-1.272, 5.035, -4.447], [-1.271, 7.554, -4.45], [-1.273, 2.518, -4.446], [3.764, 5.034, -4.448], [1.271, 5.033, -4.447], [0.0, 0.0, -3.561], [0.0, 2.518, -3.561], [-2.518, 2.518, -3.561], [-2.518, 5.036, -3.561], [2.518, 2.518, -3.561], [2.518, 5.036, -3.561], [0.0, 5.036, -3.561], [0.0, 7.553, -3.561], [0.0, 1.259, -2.67], [0.0, 3.777, -2.67], [-2.518, 3.777, -2.67], [-2.518, 6.294, -2.67], [2.518, 3.777, -2.67], [2.518, 6.294, -2.67], [0.0, 6.294, -2.67], [0.0, 8.812, -2.67], [-3.777, 3.777, -1.78], [1.259, 1.259, -1.78], [-1.259, 1.259, -1.78], [-1.259, 3.777, -1.78], [-1.259, 6.294, -1.78], [3.777, 3.777, -1.78], [1.259, 3.777, -1.78], [1.259, 6.294, -1.78], [-3.777, 5.036, -0.89], [1.259, 2.518, -0.89], [-1.259, 2.518, -0.89], [-1.259, 5.036, -0.89], [-1.259, 7.553, -0.89], [3.777, 5.036, -0.89], [1.259, 5.036, -0.89], [1.259, 7.553, -0.89], [-2.518, 2.518, 0.0], [-2.518, 5.036, 0.0], [0.0, 0.0, 0.0], [0.0, 2.518, 0.0], [0.0, 5.036, 0.0], [0.0, 7.553, 0.0], [2.518, 2.518, 0.0], [2.518, 5.036, 0.0], [-2.518, 3.777, 0.89], [-2.518, 6.294, 0.89], [0.0, 1.259, 0.89], [0.0, 3.777, 0.89], [0.0, 6.294, 0.89], [0.0, 8.812, 0.89], [2.518, 3.777, 0.89], [2.518, 6.294, 0.89], [-1.259, 1.259, 1.78], [-1.259, 3.777, 1.78], [-3.777, 3.777, 1.78], [1.259, 1.259, 1.78], [1.259, 3.777, 1.78], [1.259, 6.294, 1.78], [-1.259, 6.294, 1.78], [3.777, 3.777, 1.78], [-1.259, 2.518, 2.67], [-1.259, 5.036, 2.67], [-3.777, 5.036, 2.67], [1.259, 2.518, 2.67], [1.259, 5.036, 2.67], [1.259, 7.553, 2.67], [-1.259, 7.553, 2.67], [3.777, 5.036, 2.67], [0.0, 0.0, 3.561], [0.0, 2.518, 3.561], [-2.518, 2.518, 3.561], [-2.518, 5.036, 3.561], [2.518, 2.518, 3.561], [2.518, 5.036, 3.561], [0.0, 5.036, 3.561], [0.0, 7.553, 3.561], [-0.003, 6.294, 4.444], [-0.002, 8.811, 4.443], [-0.003, 1.259, 4.44], [0.0, 3.779, 4.443], [2.515, 6.296, 4.45], [-2.522, 6.295, 4.454], [-2.514, 3.777, 4.451], [2.516, 3.776, 4.451], [-1.248, 1.262, 5.331], [1.245, 6.294, 5.333], [-1.246, 3.78, 5.333], [1.247, 8.814, 5.335], [-1.249, 6.296, 5.337], [1.239, 1.257, 5.336], [-1.246, 8.813, 5.335], [1.245, 3.776, 5.334], [1.242, 7.551, 6.224], [-1.247, 2.52, 6.218], [-1.246, 5.036, 6.221], [3.791, 5.039, 6.222], [1.24, 2.519, 6.22], [1.242, 5.034, 6.22], [-1.248, 7.555, 6.223], [-3.794, 5.037, 6.225], [2.517, 5.039, 7.059], [-2.52, 5.035, 7.058], [2.513, 2.518, 7.06], [2.517, 7.554, 7.061], [-0.003, 5.038, 7.161], [-0.005, 7.554, 7.166], [-0.004, 2.516, 7.165], [-5.036, 5.034, 7.165], [2.516, 3.78, 7.919], [-2.518, 6.294, 7.917], [-2.517, 3.777, 7.913], [2.516, 6.296, 7.918], [-0.003, 8.814, 8.089], [-0.002, 6.294, 8.09], [-0.004, 1.256, 8.091], [0.0, 3.778, 8.089], [-3.701, 3.778, 8.902], [3.703, 3.779, 8.908], [-1.336, 6.29, 8.905], [-1.338, 3.778, 8.905], [-3.704, 6.295, 8.91], [3.701, 6.296, 8.91], [1.334, 6.296, 8.906], [1.332, 3.78, 8.911], [-3.325, 5.032, 9.68], [1.72, 2.519, 9.687], [-1.714, 7.552, 9.686], [-1.72, 2.52, 9.682], [3.312, 5.038, 9.685], [1.707, 7.559, 9.686], [-1.713, 5.033, 9.69], [1.71, 5.04, 9.689], [-1.262, 7.554, 10.992], [1.246, 7.564, 10.984], [-3.821, 5.035, 10.984], [-1.225, 2.512, 10.987], [-1.262, 5.03, 10.989], [1.259, 2.517, 11.006], [3.786, 5.038, 11.002], [1.257, 5.044, 10.995], [3.047, 5.246, 13.379], [2.016, 2.298, 13.379], [-1.04, 3.257, 13.383], [-3.972, 4.289, 13.385], [0.016, 6.288, 13.413], [0.01, 1.257, 14.752], [1.014, 4.275, 14.763], [-0.992, 8.309, 14.764], [2.027, 7.294, 14.767], [-2.006, 5.291, 14.767], [3.032, 5.285, 16.426], [2.024, 2.263, 16.426], [-0.995, 3.271, 16.429], [-4.019, 4.278, 16.429], [0.01, 6.292, 16.432], [-0.995, 8.306, 17.949], [-2.003, 5.285, 17.95], [2.026, 7.298, 17.95], [1.018, 4.277, 17.949], [0.011, 1.256, 17.948], [3.033, 5.287, 19.561], [2.025, 2.265, 19.56], [-4.018, 4.278, 19.563], [0.01, 6.294, 19.562], [-0.996, 3.271, 19.563]]}, "structure_relaxed_in_r2scan": {"lattice_angstrom": [[5.035, 5.035, 0.0], [-5.035, 5.035, 0.0], [1.968, -1.618, 38.698]], "species": ["W", "W", "W", "W", "W", "W", "W", "W", "W", "W", "W", "W", "W", "W", "W", "F", "F", "F", "F", "F", "F", "F", "F", "C", "C", "C", "C", "C", "C", "C", "C", "C", "C", "C", "C", "C", "C", "C", "C", "C", "C", "C", "C", "C", "C", "C", "C", "C", "C", "C", "C", "C", "C", "C", "C", "C", "C", "C", "C", "C", "C", "C", "C", "C", "C", "C", "C", "C", "C", "C", "C", "C", "C", "C", "C", "C", "C", "C", "C", "C", "C", "C", "C", "C", "C", "C", "C", "C", "C", "C", "C", "C", "C", "C", "C", "C", "C", "C", "C", "C", "C", "C", "C", "C", "C", "C", "C", "C", "C", "C", "C", "C", "C", "C", "C", "C", "C", "C", "C", "C", "C", "C", "C", "C", "C", "C", "C", "C", "C", "C", "C", "C", "C", "C", "C", "C", "C", "C", "C", "C", "C", "C", "C", "C", "C", "C", "C", "C", "C", "C", "C", "C", "C", "C", "C", "C", "C", "C", "C", "C", "C", "C", "C", "C", "C", "C", "C", "C", "C", "C", "C", "C", "C", "C", "C", "C", "C", "C", "C", "C", "C", "C", "C", "C", "C", "C", "C", "C", "C", "C", "C", "C", "C", "C", "C", "C", "C", "C", "C", "F", "F", "F", "F", "F", "F", "F", "F", "W", "W", "W", "W", "W", "W", "W", "W", "W", "W", "W", "W", "W", "W", "W", "W", "W", "W", "W", "W", "W", "W", "W", "W", "W"], "cartesian_positions_angstrom": [[2.073, 4.902, -16.636], [-1.925, 2.868, -16.624], [-0.936, 5.918, -16.582], [1.073, 1.844, -16.586], [0.074, 8.916, -16.603], [0.084, 3.892, -14.975], [1.107, 6.894, -14.97], [-0.964, 0.858, -14.96], [-2.012, 7.971, -14.982], [-2.897, 4.844, -14.986], [1.965, 4.914, -13.568], [-1.78, 2.909, -13.567], [-0.999, 6.219, -13.529], [1.077, 1.549, -13.528], [0.124, 8.849, -13.54], [-1.27, 6.295, -10.087], [1.272, 8.816, -10.097], [1.255, 3.776, -10.09], [-1.269, 3.776, -10.096], [3.784, 3.772, -10.09], [1.256, 6.293, -10.097], [-3.766, 6.293, -10.09], [3.78, 6.299, -10.094], [0.807, 3.779, -8.818], [-0.81, 6.294, -8.82], [-0.811, 3.778, -8.827], [0.807, 6.296, -8.825], [-0.804, 8.809, -8.819], [-0.805, 1.26, -8.822], [0.812, 8.813, -8.829], [0.813, 1.256, -8.821], [-3.853, 5.031, -8.019], [1.184, 5.04, -8.018], [-1.181, 5.035, -8.019], [-1.182, 7.553, -8.016], [1.179, 7.554, -8.022], [1.178, 2.517, -8.019], [3.857, 5.036, -8.02], [-1.183, 2.52, -8.022], [-2.517, 5.035, -7.207], [2.521, 5.039, -7.205], [2.515, 2.519, -7.206], [-2.519, 2.515, -7.21], [0.002, 7.552, -7.03], [0.001, 5.036, -7.031], [5.036, 5.036, -7.03], [-0.003, 2.517, -7.031], [-2.516, 6.295, -6.281], [-2.518, 3.774, -6.285], [2.519, 3.778, -6.283], [2.517, 6.297, -6.279], [0.0, 6.294, -6.178], [-0.001, 3.776, -6.18], [-0.0, 8.812, -6.18], [-0.001, 1.259, -6.178], [-3.763, 3.778, -5.342], [3.763, 6.295, -5.338], [-1.273, 3.776, -5.341], [1.272, 6.294, -5.338], [1.272, 3.776, -5.342], [-1.27, 6.293, -5.337], [3.764, 3.778, -5.34], [-3.764, 6.294, -5.34], [1.272, 7.555, -4.45], [1.272, 2.518, -4.45], [-3.763, 5.035, -4.449], [-1.272, 5.034, -4.449], [-1.272, 7.554, -4.45], [-1.272, 2.518, -4.45], [3.764, 5.036, -4.449], [1.271, 5.034, -4.451], [0.0, 0.0, -3.561], [0.0, 2.518, -3.561], [-2.518, 2.518, -3.561], [-2.518, 5.036, -3.561], [2.518, 2.518, -3.561], [2.518, 5.036, -3.561], [0.0, 5.036, -3.561], [0.0, 7.553, -3.561], [0.0, 1.259, -2.67], [0.0, 3.777, -2.67], [-2.518, 3.777, -2.67], [-2.518, 6.294, -2.67], [2.518, 3.777, -2.67], [2.518, 6.294, -2.67], [0.0, 6.294, -2.67], [0.0, 8.812, -2.67], [-3.777, 3.777, -1.78], [1.259, 1.259, -1.78], [-1.259, 1.259, -1.78], [-1.259, 3.777, -1.78], [-1.259, 6.294, -1.78], [3.777, 3.777, -1.78], [1.259, 3.777, -1.78], [1.259, 6.294, -1.78], [-3.777, 5.036, -0.89], [1.259, 2.518, -0.89], [-1.259, 2.518, -0.89], [-1.259, 5.036, -0.89], [-1.259, 7.553, -0.89], [3.777, 5.036, -0.89], [1.259, 5.036, -0.89], [1.259, 7.553, -0.89], [-2.518, 2.518, 0.0], [-2.518, 5.036, 0.0], [0.0, 0.0, 0.0], [0.0, 2.518, 0.0], [0.0, 5.036, 0.0], [0.0, 7.553, 0.0], [2.518, 2.518, 0.0], [2.518, 5.036, 0.0], [-2.518, 3.777, 0.89], [-2.518, 6.294, 0.89], [0.0, 1.259, 0.89], [0.0, 3.777, 0.89], [0.0, 6.294, 0.89], [0.0, 8.812, 0.89], [2.518, 3.777, 0.89], [2.518, 6.294, 0.89], [-1.259, 1.259, 1.78], [-1.259, 3.777, 1.78], [-3.777, 3.777, 1.78], [1.259, 1.259, 1.78], [1.259, 3.777, 1.78], [1.259, 6.294, 1.78], [-1.259, 6.294, 1.78], [3.777, 3.777, 1.78], [-1.259, 2.518, 2.67], [-1.259, 5.036, 2.67], [-3.777, 5.036, 2.67], [1.259, 2.518, 2.67], [1.259, 5.036, 2.67], [1.259, 7.553, 2.67], [-1.259, 7.553, 2.67], [3.777, 5.036, 2.67], [0.0, 0.0, 3.561], [0.0, 2.518, 3.561], [-2.518, 2.518, 3.561], [-2.518, 5.036, 3.561], [2.518, 2.518, 3.561], [2.518, 5.036, 3.561], [0.0, 5.036, 3.561], [0.0, 7.553, 3.561], [0.001, 6.295, 4.446], [-0.001, 8.812, 4.445], [0.0, 1.259, 4.445], [0.001, 3.776, 4.446], [2.519, 6.294, 4.455], [-2.519, 6.294, 4.455], [-2.518, 3.777, 4.455], [2.518, 3.777, 4.455], [-1.244, 1.26, 5.34], [1.246, 6.297, 5.34], [-1.245, 3.777, 5.34], [1.244, 8.812, 5.339], [-1.246, 6.292, 5.34], [1.245, 1.258, 5.341], [-1.245, 8.811, 5.341], [1.246, 3.778, 5.341], [1.246, 7.555, 6.231], [-1.245, 2.518, 6.23], [-1.243, 5.034, 6.231], [3.79, 5.035, 6.228], [1.245, 2.518, 6.229], [1.246, 5.038, 6.229], [-1.244, 7.551, 6.229], [-3.791, 5.034, 6.231], [2.518, 5.035, 7.068], [-2.517, 5.036, 7.068], [2.518, 2.518, 7.067], [2.518, 7.554, 7.07], [0.002, 5.035, 7.174], [0.0, 7.556, 7.172], [0.0, 2.515, 7.172], [-5.037, 5.036, 7.173], [2.517, 3.776, 7.921], [-2.517, 6.295, 7.921], [-2.517, 3.778, 7.921], [2.518, 6.294, 7.921], [0.002, 8.813, 8.1], [0.001, 6.296, 8.097], [0.002, 1.258, 8.101], [0.0, 3.775, 8.098], [-3.697, 3.776, 8.91], [3.699, 3.779, 8.908], [-1.336, 6.295, 8.908], [-1.336, 3.772, 8.909], [-3.698, 6.297, 8.91], [3.701, 6.294, 8.909], [1.338, 6.293, 8.909], [1.336, 3.779, 8.91], [-3.328, 5.037, 9.71], [1.708, 2.52, 9.714], [-1.712, 7.555, 9.708], [-1.707, 2.516, 9.713], [3.327, 5.038, 9.714], [1.712, 7.552, 9.71], [-1.711, 5.034, 9.707], [1.709, 5.035, 9.716], [-1.259, 7.554, 10.98], [1.257, 7.553, 10.981], [-3.79, 5.036, 10.98], [-1.244, 2.514, 10.983], [-1.255, 5.036, 10.977], [1.25, 2.52, 10.986], [3.784, 5.037, 10.988], [1.256, 5.034, 10.988], [3.286, 5.239, 14.321], [1.822, 2.326, 14.325], [-1.243, 3.132, 14.317], [-3.781, 4.451, 14.317], [0.031, 6.252, 14.36], [0.029, 1.266, 15.796], [1.029, 4.301, 15.742], [-0.968, 8.275, 15.724], [1.983, 7.257, 15.774], [-1.936, 5.321, 15.78], [3.048, 5.276, 17.388], [2.042, 2.274, 17.389], [-0.991, 3.264, 17.384], [-4.0, 4.288, 17.38], [0.021, 6.292, 17.426], [-0.976, 8.305, 18.926], [-1.992, 5.297, 18.945], [2.035, 7.29, 18.931], [1.028, 4.283, 18.946], [0.024, 1.259, 18.935], [3.051, 5.291, 20.546], [2.042, 2.266, 20.537], [-4.007, 4.269, 20.545], [0.012, 6.296, 20.562], [-0.972, 3.266, 20.546]]}}], "run_times": ["structure search with the learned potential PET-MAD, 2 runs (218 to 232 atoms): 1,630 to 1,632 s each on 16 vCPUs (AMD EPYC).", "r²SCAN relaxation in our DFT code (232 atoms): 914 s on 16 vCPUs (AMD EPYC).", "r²SCAN single point in our DFT code (232 atoms): 1,097 s on 16 vCPUs (Intel Xeon)."]}